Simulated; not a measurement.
{"formula": "Sr8Ag2Al", "space_group": "Cm", "property": "plasma frequency and Fermi velocity", "method": {"name": "r²SCAN", "program": "The DFT code and BoltzTraP2 26.3.1", "known_error": "In our tests on 28 metals, its plasma frequencies missed the measured ones by 13% in the median and were mostly too high, most of all in the magnets Fe and FeSn, at 1.7 and 2.6 times the measured."}, "notes": ["BoltzTraP2 interpolated the bands from 2860 irreducible k-points. The sums over the Fermi surface are at 300 K, without spin–orbit coupling. The plasma frequency is Drude's, unscreened. All electrons are taken to have one mean free path λ, which isn't calculated. Correlations that make electrons heavier are left out."], "structure": {"cell": {"a": 10.035, "b": 14.753, "c": 6.453, "beta": 105.71}, "sites": [["Sr", "2a", 0, 0, 0], ["Sr", "2a", 0.2708, 0, 0.6275], ["Sr", "4b", 0.1319, 0.2703, 0.8104], ["Sr", "4b", 0.3332, 0.3706, 0.3931], ["Sr", "4b", 0.4365, 0.1295, 0.2118], ["Ag", "4b", 0.1372, 0.1861, 0.3143], ["Al", "2a", 0.6354, 0, 0.9247]], "relaxed_in": "r²SCAN", "starting_structure": "a calculated one from the Alexandria database"}, "values": {"plasma_frequency_eV": 1.76, "rms_fermi_velocity_1e5_m_per_s": 2.68, "resistivity_times_mean_free_path_1e-16_ohm_m2": 45.2, "lowest_plasma_frequency_eV": 1.53, "highest_plasma_frequency_eV": 1.87, "resistivity_times_mean_free_path_along_best_axis_1e-16_ohm_m2": 39.2, "resistivity_times_mean_free_path_along_worst_axis_1e-16_ohm_m2": 60.6}, "ground_state": {"method": "r²SCAN", "program": "dft", "energy_above_hull_meV_per_atom": 95, "magnetic_order": "none"}, "notes_on_the_results": {"notes": ["The plasma frequency is 1.87 eV at 4° from a, 1.86 along b and 1.53 at 4° from the normal to the ab plane, with a root mean square of 1.76. On their own k-mesh, these sums have 0.69 states per eV and atom at the Fermi level.", "The resistivity times λ is 39.2 × 10⁻¹⁶ Ω m² at 8° from a, 41.0 along b and 60.6 at 8° from the normal to the ab plane, with a harmonic mean of 45.2."]}, "run_times": {"this_property": ["r²SCAN single point with band energies, 10 runs (11 atoms, 96 k-points): from 25 s (bands at 144 k-points) to 6.2 min (bands at 1,430 k-points) on 16 vCPUs, summing to 15 min.", "BoltzTraP2, band interpolation and Boltzmann transport, 5 runs (11 atoms, 8 bands): from 2 s (63 irreducible k-points) to 43 s (2,860 irreducible k-points) on 4 vCPUs (AMD EPYC), summing to 57 s.", "Together these used 4.2 vCPU-hours."]}}